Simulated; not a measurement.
{"formula": "YNiSb", "space_group": "F-43m", "property": "relaxed structure and ground state", "method": {"name": "PBEsol", "program": "VASP 6.6.1", "in_general": "The crystal is relaxed with density functional theory in VASP, a plane-wave PAW code, using PBEsol, a GGA functional, with spin. DFT starts from a learned potential's guess (PET-MAD or PET-OMat) where that lies near the starting structure, and from the starting structure too where the guess goes far. A few collinear magnetic orders are tried wherever a moment survives, and the relaxation keeps the starting symmetry unless such an order lowers it. All this is at 0 K, for perfectly ordered crystals, without zero-point energy, spin–orbit coupling, a Hubbard U or long-range dispersion forces. VASP gives the energies, forces and stresses, and our own optimiser moves the atoms and the cell, with the stress corrected for the finite cutoff."}, "values": {"volume_Å3_per_atom": 20.53, "density_g_per_cm3": 7.26, "formation_energy_eV_per_atom": -0.948, "band_gap_eV": 0.31, "least_direct_gap_eV": 1.24, "magnetic_order": "none"}, "structure": {"cell": {"a": 6.269}, "sites": [["Y", "4a", 0, 0, 0], ["Ni", "4c", 0.25, 0.25, 0.25], ["Sb", "4b", 0.5, 0.5, 0.5]], "relaxed_in": "PBEsol", "starting_structure": "a measured one from the Crystallography Open Database", "before_relaxation": {"space_group": "F-43m", "cell": {"a": 6.312}, "sites": [["Y", "4a", 0, 0, 0], ["Ni", "4c", 0.25, 0.25, 0.25], ["Sb", "4b", 0.5, 0.5, 0.5]]}}, "measured": ["Measured at an unlisted temperature: a = 6.312 Å (Proc. Rare Earth Res. Conf., 11th 2, 642, 1974; COD 1523479). The relaxed volume is 2.0% smaller."], "notes_on_the_results": {"notes": ["Relaxed YNiSb: space group F-43m, 3 atoms in the primitive cell, 20.53 Å³ per atom, 7.26 g/cm³", "Neighbours: Y has 4 Ni at 2.71 Å and 6 Sb at 3.13 Å. Ni has 4 Y at 2.71 Å and 4 Sb at 2.71 Å. Sb has 4 Ni at 2.71 Å and 6 Y at 3.13 Å.", "Formation energy: −0.948 eV per atom, from hcp Y (space group P6_3/mmc), ferromagnetic fcc Ni (space group Fm-3m) and rhombohedral Sb (space group R-3m).", "Magnetism: no moments survive from a start with parallel spins.", "Band gap (PBEsol): 0.31 eV, indirect, from Γ to X. The least direct gap is 1.24 eV, at a point near k = (0.17, 0.06, 0). Here k is in the reciprocal axes of the conventional cell."]}, "run_times": {"this_calculation": ["VASP, PBEsol single point, 3 runs (3 atoms): from 13 s (7×7×7 k-mesh) to 19 s (4×4×4 k-mesh, spin-polarised, light settings) on 16 vCPUs (AMD EPYC), summing to 50 s.", "The learned potential PET-OMat, finite-difference Hessian to precondition DFT's relaxation (3 atoms): 4 s on 4 vCPUs (AMD EPYC).", "VASP, PBEsol relaxation (3 atoms, 6×6×6 k-mesh, 3 steps): 38 s on 16 vCPUs (AMD EPYC).", "VASP, PBEsol single point with band energies (3 atoms, 7×7×7 k-mesh, bands at 99 k-points): 32 s on 16 vCPUs (AMD EPYC).", "Together these used 32 vCPU-minutes."]}}